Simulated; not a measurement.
{"series": "dissociative adsorption, as the site changes (reaction: C₃H₈(g) → CH(CH₃)₂* + H*; crystal: InN; face: (10-10); cover of the other sites: none)", "what_changes": "the site", "about": "These values are gathered from the members' own records, and the series may have further members that aren't given here. A pair of members is compared in the methods that have both. The methods disagree on it if two put it in opposite orders, each by more than any stated margin, and it's otherwise too close to tell if one is within that margin. Signs are counted likewise. A percentage is null where the mean size is within the margin. Agreement between methods doesn't show that they're right.", "quantities": [{"quantity": "the adsorption energy, in eV", "methods_and_checks": ["Plane-wave PAW DFT on slabs in the DFT code, with no zero-point terms. A learned potential proposed the structures, r²SCAN+rVV10 converged them, and any other method is a single point on those. This sort of step missed our check against measurements. Against 3 measured activation energies of hydrides' and HCl's sticking on Si(001) and Ge(001), with zero-point terms added and the lowest of our mechanisms for each, r²SCAN+rVV10 was off by 0.33 eV on average (98% of their mean size), and too low in each. On the same structures the error was 0.26 eV (77%) in HSE06-D3(BJ), 0.21 eV (62%) in rev-vdW-DF2, 0.19 eV (57%) in RPBE. An apparent activation energy of sticking is only a rough measure of the saddle's energy from the gas. RPBE has no dispersion term, so can put a state that dispersion binds, as it does a large adsorbed molecule, far too high. The methods' agreement is therefore also counted without it."], "members": [{"member": "at two bonded surface atoms (bare In and bare N)", "r²SCAN+rVV10": -0.54, "HSE06-D3(BJ)": -0.57, "rev-vdW-DF2": -0.37, "RPBE": 0.28}, {"member": "at two top atoms that face each other across a trough (bare In and bare N)", "r²SCAN+rVV10": -0.5, "HSE06-D3(BJ)": -0.54, "rev-vdW-DF2": -0.36, "RPBE": 0.22}], "agreement": {"margin": 0.03, "all methods but RPBE": {"on_each_member's_sign": {"agree": 2, "disagree": 0}, "on_each_pair's_order": {"agree": 0, "disagree": 0, "too_close_to_tell": 1}}, "all methods": {"on_each_member's_sign": {"agree": 0, "disagree": 2}, "on_each_pair's_order": {"agree": 0, "disagree": 1}}, "HSE06-D3(BJ) against r²SCAN+rVV10": {"on_each_member's_sign": {"agree": 2, "disagree": 0}, "on_each_pair's_order": {"agree": 0, "disagree": 0, "too_close_to_tell": 1}, "mean_difference": -0.035, "mean_absolute_difference_as_percent_of_the_mean_size": 6.7, "mean_absolute_difference_in_changes_between_members_as_percent_of_their_mean_size": 25.0}, "rev-vdW-DF2 against r²SCAN+rVV10": {"on_each_member's_sign": {"agree": 2, "disagree": 0}, "on_each_pair's_order": {"agree": 0, "disagree": 0, "too_close_to_tell": 1}, "mean_difference": 0.155, "mean_absolute_difference_as_percent_of_the_mean_size": 29.8, "mean_absolute_difference_in_changes_between_members_as_percent_of_their_mean_size": 75.0}, "RPBE against r²SCAN+rVV10": {"on_each_member's_sign": {"agree": 0, "disagree": 2}, "on_each_pair's_order": {"agree": 0, "disagree": 1}, "mean_difference": 0.77, "mean_absolute_difference_as_percent_of_the_mean_size": 148.1, "mean_absolute_difference_in_changes_between_members_as_percent_of_their_mean_size": 250.0}}}, {"quantity": "the reaction energy, in eV", "methods_and_checks": ["Plane-wave PAW DFT on slabs in the DFT code, with no zero-point terms. A learned potential proposed the structures, r²SCAN+rVV10 converged them, and any other method is a single point on those. This sort of step missed our check against measurements. Against 3 measured activation energies of hydrides' and HCl's sticking on Si(001) and Ge(001), with zero-point terms added and the lowest of our mechanisms for each, r²SCAN+rVV10 was off by 0.33 eV on average (98% of their mean size), and too low in each. On the same structures the error was 0.26 eV (77%) in HSE06-D3(BJ), 0.21 eV (62%) in rev-vdW-DF2, 0.19 eV (57%) in RPBE. An apparent activation energy of sticking is only a rough measure of the saddle's energy from the gas. RPBE has no dispersion term, so can put a state that dispersion binds, as it does a large adsorbed molecule, far too high. The methods' agreement is therefore also counted without it."], "members": [{"member": "at two bonded surface atoms (bare In and bare N)", "r²SCAN+rVV10": -1.7, "HSE06-D3(BJ)": -1.84, "rev-vdW-DF2": -1.51, "RPBE": -0.86}, {"member": "at two top atoms that face each other across a trough (bare In and bare N)", "r²SCAN+rVV10": -1.23, "HSE06-D3(BJ)": -1.33, "rev-vdW-DF2": -1.07, "RPBE": -0.41}], "agreement": {"margin": 0.03, "all methods but RPBE": {"on_each_member's_sign": {"agree": 2, "disagree": 0}, "on_each_pair's_order": {"agree": 1, "disagree": 0}}, "all methods": {"on_each_member's_sign": {"agree": 2, "disagree": 0}, "on_each_pair's_order": {"agree": 1, "disagree": 0}}, "HSE06-D3(BJ) against r²SCAN+rVV10": {"on_each_member's_sign": {"agree": 2, "disagree": 0}, "on_each_pair's_order": {"agree": 1, "disagree": 0}, "mean_difference": -0.12, "mean_absolute_difference_as_percent_of_the_mean_size": 8.2, "mean_absolute_difference_in_changes_between_members_as_percent_of_their_mean_size": 8.5}, "rev-vdW-DF2 against r²SCAN+rVV10": {"on_each_member's_sign": {"agree": 2, "disagree": 0}, "on_each_pair's_order": {"agree": 1, "disagree": 0}, "mean_difference": 0.175, "mean_absolute_difference_as_percent_of_the_mean_size": 11.9, "mean_absolute_difference_in_changes_between_members_as_percent_of_their_mean_size": 6.4}, "RPBE against r²SCAN+rVV10": {"on_each_member's_sign": {"agree": 2, "disagree": 0}, "on_each_pair's_order": {"agree": 1, "disagree": 0}, "mean_difference": 0.83, "mean_absolute_difference_as_percent_of_the_mean_size": 56.7, "mean_absolute_difference_in_changes_between_members_as_percent_of_their_mean_size": 4.3}}}]}